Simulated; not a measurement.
{"formula": "Ba3Ga2As4", "space_group": "C2/c", "property": "band gap under pressure", "method": {"name": "r²SCAN+rVV10, from cells of slightly less and more volume with the shape and atoms relaxed, at 0 K", "program": "dft", "known_error": "In our tests of r²SCAN on nine mostly stiff crystals without moments, the gap's dE/d ln V was on average 1.0 eV from the measured one and its dE/dP 7 meV per GPa, though a soft crystal's error per GPa can be many times that."}, "notes": ["The remaining notes are on the crystal's structure and ground state.", "The gap in r²SCAN+rVV10 is typically 20 to 30% too narrow, by our tests."], "caution": "Some of these results are doubtful; see the notes after them.", "values": {"gap_slope_with_pressure_meV_per_GPa": -2.8, "gap_slope_with_log_volume_eV": 0.12, "least_direct_gap_slope_with_log_volume_eV": null, "hydrostatic_bulk_modulus_GPa": 42.2}, "structure": {"cell": {"a": 13.88, "b": 10.774, "c": 7.183, "beta": 94.09}, "sites": [["Ba", "4e", 0, 0.1028, 0.25], ["Ba", "8f", 0.131, 0.3743, 0.5767], ["Ga", "8f", 0.203, 0.1206, 0.9343], ["As", "8f", 0.1205, 0.3174, 0.0319], ["As", "8f", 0.1628, 0.0771, 0.596]], "relaxed_in": "r²SCAN+rVV10", "starting_structure": "a guess, made by putting other elements into another crystal's structure, and relaxing or resizing it with learned potentials"}, "ground_state": {"method": "r²SCAN+rVV10", "program": "dft", "energy_above_hull_meV_per_atom": 12, "band_gap_eV": 1.14, "magnetic_order": "none"}, "notes_on_the_results": {"notes": ["With 2% less and more volume (steps of 0.02 in ln V), and the shape and atoms relaxed, the pressure changes by +0.89 and −0.80 GPa, which is a bulk modulus of 42.2 GPa. Each 1% of volume changes a by 0.27%, b by 0.23% and c by 0.50%, and the angles too.", "The r²SCAN+rVV10 gap changes by −4 meV when squeezed and by 0 meV when stretched, so dE/d ln V is 0.12 eV and dE/dP is −2.8 meV per GPa. The two sides differ, so that slope is rough.", "The least direct gap changes by −16 meV when squeezed and by +2 meV when stretched. Those make no single slope. The squeezed side alone gives a dE/d ln V of 0.80 eV and the stretched side 0.11, and neither counts as a result.", "A slope of under 1 eV in the volume is within the method's error, so even its sign is unsure."]}, "run_times": {"this_property": ["r²SCAN+rVV10 relaxation in a fixed cell, 9 runs (18 atoms, 80 k-points): from 12 s (3 steps) to 48 s (5 steps) on 16 vCPUs, summing to 4.5 min.", "r²SCAN+rVV10 single point with band energies, 3 runs (18 atoms, 24 k-points, bands at 37 k-points): 8 to 16 s each on 16 vCPUs, summing to 35 s.", "Together these used 81 vCPU-minutes."]}}